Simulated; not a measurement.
{"formula": "TlIn3F10", "space_group": "Pmma", "property": "electric field gradients and quadrupole couplings", "method": {"name": "r²SCAN", "program": "dft", "known_error": "In our tests on 74 crystals, 83 quadrupole couplings of various elements lay typically 10% from the measured ones, and within 25% four times in five, though small ones can be far off."}, "notes": ["The gradients are for atoms at rest. Vzz is the tensor's principal value of largest size. A coupling is the size of eQVzz/h, for the isotope's tabulated quadrupole moment Q (Stone, IAEA, INDC(NDS)-0833, 2021). A site's number counts its element's sites in the structure's order.", "Spin–orbit coupling is left out, which can move the gradients at and beside Tl and In. In our tests it moved some heavy elements' by next to nothing, and Bi's in Bi₂Se₃ by over half.", "We haven't compared a gradient at Tl with measurement, so the known error doesn't cover it.", "The remaining notes are on the crystal's structure and ground state.", "Without spin–orbit coupling, the gap in r²SCAN of a halide of Tl or Pb is typically about 10% too narrow."], "caution": "Some of these results are doubtful; see the notes after them.", "values": {"sites": {"Tl": {"Vzz_1e21_V_per_m2": -7.43, "asymmetry": 0.71}, "In1": {"Vzz_1e21_V_per_m2": -3.97, "asymmetry": 0.88, "Vzz_axis": "along b", "isotope": "115In", "quadrupole_coupling_size_MHz": 74.0, "highest_NQR_line_MHz": 11.5}, "In2": {"Vzz_1e21_V_per_m2": 1.76, "asymmetry": 0.98, "isotope": "115In", "quadrupole_coupling_size_MHz": 32.8, "highest_NQR_line_MHz": 5.01}, "F1": {"Vzz_1e21_V_per_m2": 13.6, "asymmetry": 0.21}, "F2": {"Vzz_1e21_V_per_m2": 12.1, "asymmetry": 0.16}, "F3": {"Vzz_1e21_V_per_m2": 5.42, "asymmetry": 0.92}, "F4": {"Vzz_1e21_V_per_m2": 12.0, "asymmetry": 0.29}, "F5": {"Vzz_1e21_V_per_m2": 10.2, "asymmetry": 0.39}}}, "structure": {"cell": {"a": 7.984, "b": 7.806, "c": 6.648}, "sites": [["Tl", "2e", 0.25, 0, 0.0098], ["In", "2b", 0, 0.5, 0], ["In", "4h", 0, 0.2302, 0.5], ["F", "2d", 0, 0.5, 0.5], ["F", "2f", 0.25, 0.5, 0.9034], ["F", "4i", 0.0425, 0, 0.3242], ["F", "4k", 0.25, 0.2181, 0.5869], ["F", "8l", 0.0608, 0.3017, 0.1948]], "relaxed_in": "r²SCAN", "starting_structure": "a calculated one from the Materials Cloud three-dimensional crystals database, as copied in the data set Massive Atomic Diversity"}, "ground_state": {"method": "r²SCAN", "program": "dft", "energy_above_hull_meV_per_atom": 0, "magnetic_order": "none"}, "notes_on_the_results": {"notes": ["By Löwdin's projections, In1's p orbital along the axis of Vzz holds 0.33 electrons, and the two across it 0.31 each on average; In2's p orbital along the axis of Vzz holds 0.32 electrons, and the two across it 0.32 each on average. These counts move charge from anions to cations, so they compare only between sites with like neighbours, and to about 0.03 electron. In our tests an imbalance of under 0.2 electron followed the gradient poorly.", "Where the asymmetry is near 1, Vzz's sign and axis say little."]}, "run_times": {"this_property": ["r²SCAN single point with electric field gradients (28 atoms, 96 k-points): 13 s on 16 vCPUs (AMD EPYC).", "r²SCAN single point (28 atoms, 96 k-points): 14 s on 16 vCPUs (AMD EPYC).", "Together these used 7.2 vCPU-minutes."]}}